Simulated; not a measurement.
{"formula": "Ti8IrSn2", "space_group": "Immm", "property": "plasma frequency and Fermi velocity", "method": {"name": "r²SCAN", "program": "The DFT code and BoltzTraP2 26.3.1", "known_error": "In our tests on 28 metals, its plasma frequencies missed the measured ones by 13% in the median and were mostly too high, most of all in the magnets Fe and FeSn, at 1.7 and 2.6 times the measured."}, "notes": ["BoltzTraP2 interpolated the bands from 1690 irreducible k-points. The sums over the Fermi surface are at 300 K, without spin–orbit coupling. The plasma frequency is Drude's, unscreened. All electrons are taken to have one mean free path λ, which isn't calculated. Correlations that make electrons heavier are left out.", "These are the figures of the magnetic order that is given, and can change much with that order.", "The remaining notes are on the crystal's structure and ground state.", "r²SCAN can give a metal moments that are too large, or that the real one lacks, and can choose the wrong order."], "values": {"plasma_frequency_eV": 1.48, "rms_fermi_velocity_1e5_m_per_s": 1.33, "resistivity_times_mean_free_path_1e-16_ohm_m2": 32.4, "lowest_plasma_frequency_eV": 1.06, "highest_plasma_frequency_eV": 1.69, "resistivity_times_mean_free_path_along_best_axis_1e-16_ohm_m2": 26.4, "resistivity_times_mean_free_path_along_worst_axis_1e-16_ohm_m2": 54.7}, "structure": {"cell": {"a": 4.607, "b": 6.29, "c": 13.539}, "sites": [["Ti", "4g", 0, 0.2598, 0], ["Ti", "4i", 0, 0, 0.1705], ["Ti", "8l", 0, 0.2388, 0.363], ["Ir", "2b", 0, 0.5, 0.5], ["Sn", "4j", 0.5, 0, 0.3139]], "relaxed_in": "r²SCAN", "starting_structure": "a calculated one from the Alexandria database"}, "ground_state": {"method": "r²SCAN", "program": "dft", "energy_above_hull_meV_per_atom": 95, "magnetic_order": "antiferromagnetic"}, "notes_on_the_results": {"notes": ["The plasma frequency is 1.69 eV along b, 1.63 along a and 1.06 along c, with a root mean square of 1.48. On their own k-mesh, these sums have 0.85 states per eV and atom at the Fermi level.", "The resistivity times λ is 26.4 × 10⁻¹⁶ Ω m² along b, 27.6 along a and 54.7 along c, with a harmonic mean of 32.4."]}, "run_times": {"this_property": ["r²SCAN single point with band energies, 14 runs (22 atoms, 240 k-points, spin-polarised): from 56 s (bands at 48 k-points) to 2.7 min (bands at 320 k-points) on 16 vCPUs, summing to 25 min.", "BoltzTraP2, band interpolation and Boltzmann transport, 5 runs (22 atoms): from 4 s (32 bands, 48 irreducible k-points) to 21 s (32 bands, 1,690 irreducible k-points) on 4 vCPUs (Intel Xeon), summing to 41 s.", "Together these used 6.7 vCPU-hours."]}}